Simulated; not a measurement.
{"formula": "PdAu4Zn5", "space_group": "P4/mmm", "property": "orbital make-up of the electronic states", "method": {"name": "r²SCAN, with Löwdin's projections of the states", "program": "our DFT code", "known_error": "In our tests on 61 crystals, our DFT code and VASP agreed within 0.05 eV on a centre and 1 point on a share nine times in ten, but another choice of orbitals often changes a share by 10 to 60% of itself, and typically moves a centre by 0.1 eV, or by 0.3 for an early metal's d and 0.7 for a metal's p."}, "notes": ["Our DFT code projects the states on free atoms' orbitals, made orthogonal by Löwdin's method, and our own script averages over energy, so counts and shares are approximate.", "A shell's centre is the mean energy of the middle 80% of its filled states, over all its element's atoms, and its marks are the means around their 10% and 90% points. Its count includes its share of the bonds, so a formally empty shell has one too.", "In our tests against measurement (in arXiv:1505.05245 and arXiv:2007.11150), r²SCAN put the d states of Zn and Cd 1.6 to 3.2 eV too high.", "Energies are from the Fermi level, and states are counted down to −12 eV, or −17 for Zn 3d. A shell may have gaps between its marks, so its centre is a mean and needn't be a level. Weight in a distant band can pull a mark far out, and the centre too.", "Densities of states are of both spins, and are converged to about 5%, except beside narrow peaks and in dips. Those at the Fermi level are averaged over about 0.1 eV, so beside a steep edge they take in its tail.", "These states are calculated without spin–orbit coupling, which would split Au 5d."], "caution": "Some of these results are doubtful; see the notes after them.", "structure": {"cell": {"a": 3.142, "c": 15.475}, "sites": [["Pd", "1a", 0, 0, 0], ["Au", "2g", 0, 0, 0.1935], ["Au", "2g", 0, 0, 0.3978], ["Zn", "1d", 0.5, 0.5, 0.5], ["Zn", "2h", 0.5, 0.5, 0.0916], ["Zn", "2h", 0.5, 0.5, 0.2956]], "relaxed_in": "r²SCAN", "starting_structure": "a calculated one from the Alexandria database"}, "values": {"filled_shells": {"Pd 4d": {"electrons_per_atom": 9.6, "centre_eV": -3.24, "lower_mark_eV": -5.5, "upper_mark_eV": -2.0}, "Au 5d": {"electrons_per_atom": 9.8, "centre_eV": -5.13, "lower_mark_eV": -7.2, "upper_mark_eV": -3.7}, "Zn 3d": {"electrons_per_atom": 10.0, "centre_eV": -7.81, "lower_mark_eV": -8.3, "upper_mark_eV": -6.7}}, "states_at_the_fermi_level_per_eV_per_atom": 0.26, "mean_states_per_eV_per_atom_in_ranges_from_the_fermi_level": {"−1.5 to 0 eV": 0.28, "−0.3 to 0 eV": 0.27, "0 to 0.3 eV": 0.26, "0 to 1.5 eV": 0.22}, "shares_at_the_fermi_level_percent": {"Au 5d": 9, "Pd 4d": 8, "Zn 3d": 1, "the rest": 82}, "states_at_the_fermi_level_per_eV_per_atom_of_its_element": {"Pd 4d": 0.21, "Au 5d": 0.061, "Zn 3d": 0.006}}, "ground_state": {"method": "r²SCAN", "program": "our DFT code", "energy_above_hull_meV_per_atom": 9, "magnetic_order": "none"}, "notes_on_the_results": {"notes": ["Within 1.5 eV of the Fermi level the density of states, per eV and atom and averaged over about 0.1 eV, is highest (0.31) at the lower end of that range. Within 1.5 eV of the Fermi level it is lowest (0.20) at the upper end of that range.", "The rest of the states lies in shells that aren't named, such as most elements' outer s, or in no orbital, as between the atoms. At the Fermi level it is so large that the named shells are a poor description. Most metals' empty p shells aren't projected on, so their neighbours' counts and shares take in part of that weight."]}, "run_times": {"this_property": ["Our DFT code, r²SCAN single point with density of states (10 atoms, 363 k-points, 2,205-point k-mesh for the density of states): 16 s on 16 vCPUs (AMD EPYC)."]}}